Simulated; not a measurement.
{"formula": "La2NiRh4Ge3", "space_group": "P-4m2", "property": "magnetic moments under pressure", "method": {"name": "r²SCAN, from cells of slightly less and more volume with the shape and atoms relaxed, at 0 K", "program": "dft", "known_error": "In our tests of r²SCAN on three strongly magnetic metals, the net moment's fall with pressure was within 12% of the measured one in two of them, but three times too small in YFe₂, and in 29 crystals whose d ln m/d ln V was 1 or more, another meta-GGA found no magnetic order in half, and typically differed by a factor of two in the rest."}, "notes": ["The remaining notes are on the crystal's structure and ground state.", "r²SCAN can give a metal moments that are too large, or that the real one lacks, and can choose the wrong order."], "caution": "The crystal's structure or ground state is in some doubt; see the notes after the results.", "values": {"log_moment_slope_with_log_volume": 3.24, "hydrostatic_bulk_modulus_GPa": 142}, "structure": {"cell": {"a": 4.22, "c": 10.211}, "sites": [["La", "2g", 0, 0.5, 0.2419], ["Ni", "1a", 0, 0, 0], ["Rh", "1c", 0.5, 0.5, 0.5], ["Rh", "1d", 0, 0, 0.5], ["Rh", "2g", 0, 0.5, 0.8714], ["Ge", "1b", 0.5, 0.5, 0], ["Ge", "2g", 0, 0.5, 0.6276]], "relaxed_in": "r²SCAN", "starting_structure": "a calculated one from the Alexandria database"}, "ground_state": {"method": "r²SCAN", "program": "dft", "energy_above_hull_meV_per_atom": 38, "magnetic_order": "antiferromagnetic", "kind_of_order_is_decided_in_this_method": false}, "notes_on_the_results": {"notes": ["With 2% less and more volume (steps of 0.02 in ln V), and the shape and atoms relaxed, in the same magnetic order, the pressure changes by +2.98 and −2.71 GPa, which is a bulk modulus of 142 GPa. Each 1% of volume changes a by 0.35% and c by 0.30%.", "The integral of the spin density's size, which is 0.09 μB per atom, changes by −6.67% when squeezed and by +6.29% when stretched, so d ln m/d ln V is 3.24.", "The remaining notes are on the crystal's structure and ground state.", "The magnetic order is undecided, since the lowest states are too close to rank with confidence."]}, "run_times": {"this_property": ["r²SCAN relaxation in a fixed cell, 5 runs (20 atoms, 288 k-points, spin-polarised): from 52 s (1 step) to 2.5 min (4 steps) on 16 vCPUs (AMD EPYC), summing to 7.7 min."]}}